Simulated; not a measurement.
{"series": "Capture at the levels of Ca_Al–Hf_Al in wurtzite AlN", "what_changes": "the charge", "about": "These values are gathered from the members' own records, and the series may have further members that aren't given here. A pair of members is compared in the methods that have both. The methods disagree on it if two put it in opposite orders, each by more than any stated margin, and it's otherwise too close to tell if one is within that margin. Signs are counted likewise. A percentage is null where the mean size is within the margin. Agreement between methods doesn't show that they're right.", "quantities": [{"quantity": "the level above the valence band, in eV", "methods_and_checks": ["DFT, in supercells of 120 to 224 sites, with the screened hybrid HSE06, r²SCAN with 1/ε∞ of exact exchange (DD-r²SCAN), the middle-range hybrid HISS and plain r²SCAN. Each has its own band edges and its own curves, along the line between the two charges' minima. A small v is a vacancy. HSE06's levels passed their lab check, missing 55 measured ones, mostly in Si, Ge and GaN, by 0.13 eV on average (10% of the gap), while HISS's and r²SCAN's failed it. HSE06's differences within a host missed by 0.14 eV, nearly their own mean size, its only three in oxides were about 0.4 eV too shallow, and no gate oxide or silicon nitride was checked."], "members": [{"member": "(+2/+1)", "note": "Its own record has further notes. It's outside the gap in r²SCAN.", "HSE06": 0.17, "DD-r²SCAN": 0.69, "HISS": 0.59, "r²SCAN": -0.29}, {"member": "(+1/0)", "note": "Its own record has further notes.", "HSE06": 0.59, "DD-r²SCAN": 1.11, "HISS": 1.01, "r²SCAN": 0.17}, {"member": "(0/-1)", "note": "Its own record has further notes.", "HSE06": 5.33, "DD-r²SCAN": 5.83, "HISS": 5.87, "r²SCAN": 4.73}], "agreement": {"margin": 0.03, "all methods": {"on_each_pair's_order": {"agree": 3, "disagree": 0}}, "DD-r²SCAN against HSE06": {"on_each_member's_sign": {"agree": 3, "disagree": 0}, "on_each_pair's_order": {"agree": 3, "disagree": 0}, "mean_difference": 0.513, "mean_absolute_difference_as_percent_of_the_mean_size": 25.3, "mean_absolute_difference_in_changes_between_members_as_percent_of_their_mean_size": 0.4}, "HISS against HSE06": {"on_each_member's_sign": {"agree": 3, "disagree": 0}, "on_each_pair's_order": {"agree": 3, "disagree": 0}, "mean_difference": 0.46, "mean_absolute_difference_as_percent_of_the_mean_size": 22.7, "mean_absolute_difference_in_changes_between_members_as_percent_of_their_mean_size": 2.3}, "r²SCAN against HSE06": {"on_each_pair's_order": {"agree": 3, "disagree": 0}, "mean_difference": -0.493, "mean_absolute_difference_as_percent_of_the_mean_size": 24.3, "mean_absolute_difference_in_changes_between_members_as_percent_of_their_mean_size": 3.5}}}, {"quantity": "the mean of the two charges' relaxation energies, in eV", "methods_and_checks": ["DFT, in supercells of 120 to 224 sites, with the screened hybrid HSE06, r²SCAN with 1/ε∞ of exact exchange (DD-r²SCAN), the middle-range hybrid HISS and plain r²SCAN. Each has its own band edges and its own curves, along the line between the two charges' minima. A small v is a vacancy. These missed their lab check: 20 in HSE06, mostly in GaN, were too large by 0.17 eV on average (53% of their mean), as an offset and not a factor, though changes within a host were good to 28%."], "members": [{"member": "(+2/+1)", "note": "Its own record has further notes. r²SCAN's rests on an extended curve.", "HSE06": 0.71, "DD-r²SCAN": 0.84, "HISS": 0.91, "r²SCAN": 0.46}, {"member": "(+1/0)", "note": "Its own record has further notes.", "HSE06": 0.73, "DD-r²SCAN": 0.82, "HISS": 0.87, "r²SCAN": 0.53}, {"member": "(0/-1)", "note": "Its own record has further notes.", "HSE06": 0.93, "DD-r²SCAN": 1.04, "HISS": 1.03, "r²SCAN": 0.95}], "agreement": {"margin": 0.03, "all methods": {"on_each_member's_sign": {"agree": 3, "disagree": 0}}, "DD-r²SCAN against HSE06": {"on_each_member's_sign": {"agree": 3, "disagree": 0}, "on_each_pair's_order": {"disagree": 0}, "mean_difference": 0.11, "mean_absolute_difference_as_percent_of_the_mean_size": 13.9, "mean_absolute_difference_in_changes_between_members_as_percent_of_their_mean_size": 18.2}, "HISS against HSE06": {"on_each_member's_sign": {"agree": 3, "disagree": 0}, "on_each_pair's_order": {"disagree": 0}, "mean_difference": 0.147, "mean_absolute_difference_as_percent_of_the_mean_size": 18.6, "mean_absolute_difference_in_changes_between_members_as_percent_of_their_mean_size": 45.5}, "r²SCAN against HSE06": {"on_each_member's_sign": {"agree": 3, "disagree": 0}, "on_each_pair's_order": {"disagree": 0}, "mean_difference": -0.143, "mean_absolute_difference_as_percent_of_the_mean_size": 19.8, "mean_absolute_difference_in_changes_between_members_as_percent_of_their_mean_size": 122.7}}}, {"quantity": "the classical barrier to capturing a hole, in eV, where the level is in the gap and the curves give one under 2.5", "methods_and_checks": ["DFT, in supercells of 120 to 224 sites, with the screened hybrid HSE06, r²SCAN with 1/ε∞ of exact exchange (DD-r²SCAN), the middle-range hybrid HISS and plain r²SCAN. Each has its own band edges and its own curves, along the line between the two charges' minima. A small v is a vacancy. These missed their lab check: half of 16 in HSE06 were 0.12 to 2.3 eV where the measured activation energy is under 0.09, so a high one doesn't show that the real capture is slow."], "members": [{"member": "(+2/+1)", "note": "Its own record has further notes.", "DD-r²SCAN": 0.01, "HISS": 0.03}, {"member": "(+1/0)", "note": "Its own record has further notes. HSE06's, DD-r²SCAN's and HISS's rest on an extended curve.", "HSE06": 0.0, "DD-r²SCAN": 0.04, "HISS": 0.01, "r²SCAN": 0.05}, {"member": "(0/-1)", "note": "Its own record has further notes. HSE06's is over 2.5."}]}]}